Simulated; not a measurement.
{"formula": "NdScO3", "space_group": "Pnma", "property": "each d shell's own U and V, and the gap and moments with them", "method": {"name": "linear response for U and V in r²SCAN, starting from the crystal as relaxed in r²SCAN", "program": "dft", "settings": {"element": "Sc"}, "run_in": "r²SCAN+U+V", "as_run": ["The DFT code calculated U and V by linear response in r²SCAN, without spin and with no atom moved, and repeated that until they were self-consistent."], "by_quantity": ["band gap: r²SCAN with its own U and V"], "in_general": "U, the repulsion within a d shell, and V, that with the ligands' p shells, come from their occupations' response to shifted levels, self-consistently in r²SCAN, on the ground state's structure and magnetic order. A U belongs to its functional and orbitals, here the 2+ ions'. Gaps missed measured ones by 0.4 eV on average in chlorides, bromides and chalcogenides, and 1 in oxides. MnF₂'s is over 3 eV too narrow. The DFT code calculates the states, their responses and each U and V. Our own scripts take means, gaps and orbitals' shares from its outputs, and the middle of any V that it gives only as a range.", "caveats": ["U and V are calculated, but the orbitals on which they act were chosen here partly for giving gaps nearer to some measured ones, perhaps including this crystal's.", "Our PAW files hold the 4f electrons of Nd in the core, as those of a trivalent ion, so its 4f moments and levels are left out unless a method treats that shell by name."]}, "notes": ["The DFT code calculated U and V by linear response in r²SCAN, without spin and with no atom moved, and repeated that until they were self-consistent."], "structure": {"cell": {"a": 5.8, "b": 8.02, "c": 5.579}, "sites": [["Nd", "4c", 0.0562, 0.25, 0.4844], ["Sc", "4a", 0, 0, 0], ["O", "4c", 0.4602, 0.25, 0.6081], ["O", "8d", 0.2002, 0.5572, 0.6991]], "relaxed_in": "r²SCAN", "starting_structure": "a measured one from the Crystallography Open Database"}, "values": {"mean_U_by_linear_response_in_r²SCAN_in_eV": 4.55, "mean_V_to_the_ligands_by_linear_response_in_r²SCAN_in_eV": 0.85, "band_gap_by_r²SCAN+U+V_in_eV": 5.56, "band_gap_by_r²SCAN+U_with_its_own_U_and_no_V_in_eV": 5.51, "largest_moment_of_an_atom_by_r²SCAN+U+V_in_μB": 0}, "notes_on_the_results": {"notes": ["U: Sc 4.55 eV. V: Sc–O 0.85 eV at 2.09 to 2.11 Å.", "Raising the d levels of one Sc atom drives electrons out of its shell at 0.161 per eV with the potential held, and at 0.0965 once the other electrons have responded. U is roughly the difference of those two rates' reciprocals.", "Occupations of the natural d orbitals, out of 1: Sc, 1.08 electrons, 0.17 × 2, 0.06 × 3 of each spin.", "Band gap: U and V give 5.56 eV, the same U alone gives 5.51 eV, and plain r²SCAN gives 4.92 eV.", "Within 0.3 eV of the k-mesh's band edges, the valence band is 94% O p, and the conduction band 24% Sc d, 4% O p and 72% other orbitals. Here d is counted on the 2+ ions' orbitals, and the other orbitals are all the rest, such as s bands and the other cations' empty shells."]}, "run_times": {"this_calculation": ["r²SCAN+U+V self-consistent Hubbard parameters by DFPT with ground states and bands (20 atoms, 2×2×2 k-mesh, 2-point q-mesh): 2.5 min on 16 vCPUs (AMD EPYC)."]}}